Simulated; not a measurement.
{"formula": "PdGeSb", "space_group": "P2_1/c", "property": "optical response and colour of a metal", "method": {"name": "r²SCAN", "program": "dft", "known_error": "In our tests on 21 metals, its reflectance near 633 nm missed the measured one by 4 percentage points in the median, but by 19 to 28 in copper, TiN and AuAl₂, and in an earlier test by 38 in VN."}, "notes": ["The spectrum is that of independent particles, without local fields or spin–orbit coupling. The free electrons' damping isn't calculated, but taken as 0.1 eV. The transitions between bands are smeared by 0.1 eV, and their lifetimes, which would smooth peaks and dips, are left out.", "A reflectance is a flat surface's at normal incidence, and the colour is that of its mirror reflection in daylight. They and ε are means over polarisations. The film is free-standing and has that mean ε, and the sunlight is AM1.5G. The sphere is far smaller than the wavelength, and a value for a range is a mean over photon energy.", "The lowest plasmon is taken as the first energy at which ε₁ rises through zero with an ε₂ under 2, or under 5 if that zero is sharp. The strongest peak of energy loss can lie far higher. Over 8 eV ε₁ often grazes zero, so the plasmon can be many eV wide, and another zero could have counted. Its energy hasn't been tested against measurement."], "structure": {"cell": {"a": 6.629, "b": 6.495, "c": 6.603, "beta": 120.17}, "sites": [["Pd", "4e", 0.2222, 0.0073, 0.0026], ["Ge", "4e", 0.155, 0.1402, 0.3234], ["Sb", "4e", 0.3376, 0.6257, 0.1862]], "relaxed_in": "r²SCAN", "starting_structure": "a calculated one from the Alexandria database"}, "values": {"unscreened_plasma_energy_of_free_electrons_eV": 2.17, "least_unscreened_plasma_energy_over_polarisations_eV": 2.02, "polarisation_of_plasmon_and_onset": "in the direction in which the crystal conducts best", "lowest_plasmon_eV": 16.34, "interband_onset_eV": null, "reflectance_percent": {"450 nm": 60, "550 nm": 60, "633 nm": 60, "650 nm": 60}, "permittivity_at_633_nm": {"ε1": 7.6, "ε2": 37}, "interband_ε2": {"0.5 eV": 35, "0.75 eV": 35, "1 eV": 35, "1.25 eV": 34, "1.5 eV": 32, "2 eV": 36, "3 eV": 24, "5 eV": 7.8}, "colour_CIELAB": {"L*": 82, "a*": 0, "b*": 0, "C*": 1}, "sunlight_absorbed_by_an_opaque_piece_percent": 41, "daylight_through_a_10_nm_film_percent": 13, "width_of_hyperbolic_range_eV": 0.0, "absorption_of_a_small_sphere_in_water_um2_per_um3": {"400 to 700 nm": 8.9, "700 to 1350 nm": 2.9}, "mean_interband_ε2_from_800_to_2500_nm": 35}, "ground_state": {"method": "r²SCAN", "program": "dft", "energy_above_hull_meV_per_atom": 34, "magnetic_order": "none"}, "notes_on_the_results": {"notes": ["The free electrons' plasma energy is 2.17 eV (2.3 along b, 2.2 at 22° from c and 2.0 at 53° from a). The plasmon is given for light polarised in the direction in which the crystal conducts best. That polarisation's ε₁ first rises through zero at 0.23 eV, but with an ε₂ of 74 that is too damped to count as a plasmon. The lowest zero that is sharp, or has little loss, is the plasmon at 16.34 eV.", "Up to 8 eV, the mean ε₂ of the transitions between bands has a local peak of 37 at 1.9 eV. For light polarised in the direction in which the crystal conducts best, the ε₂ of the transitions between bands is already over 1 at 0.3 eV, the lowest energy that is looked at, so no onset is given. A clear window, in which it stays under 1 just above the plasmon, is looked for only where the plasmon lies under 5 eV.", "At 633 nm, depending on the polarisation, the reflectance runs from 58 to 62%, a contrast of 4 points.", "The absorption of a small sphere of it in water has no strong, clear peak between 0.5 and 5 eV, but rises to 70 μm² per μm³ by 5 eV. The sphere's plasmon needs ε₁ near −3.5 and a small ε₂.", "From 2.17 eV to 2.68 eV, ε₁ is negative for one polarisation and positive for another. But to count as hyperbolic it has to be larger in size than ε₂ in both, and no such range is 0.05 eV wide. Within that stretch it comes nearest at 2.40 eV, where ε is −5.4 + 31i along b and 3.6 + 26i nearly perpendicular to the ab plane."]}, "run_times": {"this_property": ["r²SCAN single point with independent-particle optics (12 atoms, 240 k-points, 120-point k-mesh for the optics, 187 bands, k·p interpolation between the k-points): 70 s on 16 vCPUs (AMD EPYC)."]}}